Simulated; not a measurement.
{"formula": "CaMoSiO5", "space_group": "C2/c", "property": "magnetic ordering temperature, exchange couplings and magnons", "method": {"name": "r²SCAN+U (U = 2.7 eV on Mo) fit to collinear orders' energies, with a classical Monte Carlo", "program": "The DFT code and UppASD 6.0.2", "known_error": "On oxides and fluorides with a U it was mostly too low, and came within a quarter of the measured ordering temperature for 7 of 9 in our first test but only 1 of 11 in a second, where it gave 0.1 to 2 times the measured one, and it was far too high for a ferromagnetic iodide."}, "notes": ["The couplings are from the energies of collinear orders, with the relaxed crystal held. 16 runs were made, in cells of up to 32 atoms. The k-meshes have 48 to 96 points.", "The magnons are from linear spin-wave theory without anisotropy.", "The Curie–Weiss temperature is much rougher than an ordering temperature, and can have the wrong sign where couplings compete.", "A coupling's neighbours are the number of such pairs that an atom of its first site has, on average.", "With the same couplings, quantum spins S would have mean-field and Curie–Weiss temperatures (S + 1)/S times as large as these classical ones.", "With a U the couplings and magnons may still be too strong. Classical spins order too low, which can hide that in the temperature.", "The remaining notes are on the crystal's structure and ground state.", "The gap in r²SCAN+U may be too narrow, but a U on Mo or W can also open a gap in a crystal that is really a metal.", "r²SCAN+U can choose the wrong magnetic order, or give one to a crystal that really has none."], "caution": "Some of these results are doubtful; see the notes after them.", "values": {"neel_temperature_K": 60, "mean_field_temperature_K": 231, "curie_weiss_temperature_K": 212, "model_keeps_the_order": true, "magnon_bandwidth_meV": 120, "fastest_magnon_speed_km_per_s": 6.3, "slowest_magnon_speed_km_per_s": 1.1, "mean_spins_with_what_they_induce_μB": {"Mo": 2.0}, "chief_couplings": [{"pair": "Mo–Mo", "distance_Å": 3.6, "neighbours": 2, "spins": "parallel", "J_meV": 29.3}, {"pair": "Mo–Mo", "distance_Å": 5.55, "neighbours": 2, "spins": "opposed", "J_meV": -1.2}, {"pair": "Mo–Mo", "distance_Å": 7.21, "neighbours": 2, "spins": "parallel", "J_meV": -0.7}]}, "structure": {"cell": {"a": 6.664, "b": 8.866, "c": 7.207, "beta": 114.07}, "sites": [["Ca", "4e", 0, 0.3335, 0.25], ["Mo", "4a", 0, 0, 0], ["Si", "4e", 0, 0.681, 0.25], ["O", "4e", 0, 0.0755, 0.25], ["O", "8f", 0.109, 0.2167, 0.6261], ["O", "8f", 0.1786, 0.4346, 0.9099]], "relaxed_in": "r²SCAN+U (U = 2.7 eV on Mo)", "starting_structure": "a calculated one from the Alexandria database"}, "ground_state": {"method": "r²SCAN+U", "program": "dft", "energy_above_hull_meV_per_atom": 18, "magnetic_order": "antiferromagnetic"}, "notes_on_the_results": {"notes": ["They are fitted to E = −Σ J e·e over pairs of unit vectors, so a positive J favours parallel spins. There are 7 couplings, out to 7.2 Å, which take in those of longer bonds. Of the couplings, 4 are too small to tell from none, and taken as none. The fit misses the energies by 0.65 meV per spin, where those energies span 61 meV per spin. So large a misfit could hide weak couplings that matter, so the results are rough.", "All of one atom's couplings add up to: Mo +59.6 meV. In such a sum each counts as positive where it favours this order. In the model, parallel spins lie 2.4 meV per spin above this order, with the structure held.", "In the model this order is stable against every small turn, so no spiral, canting or other order lies lower."]}, "run_times": {"this_property": ["r²SCAN+U single point, 16 runs (spin-polarised): from 12 s (16 atoms, 96 k-points) to 42 s (32 atoms, 64 k-points) on 16 vCPUs (AMD EPYC), summing to 6.7 min.", "UppASD, classical Heisenberg Monte Carlo temperature scan with the model's ground state and spin waves (4 spins and 12 couplings per cell, supercells of some thousands of spins): 14 s on 16 vCPUs (Intel Xeon).", "Together these used 1.8 vCPU-hours."]}}